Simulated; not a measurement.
{"formula": "NiCo3O8", "space_group": "Cmc2_1", "property": "magnetic ground state among collinear orders", "method": {"name": "r²SCAN+U (U = 2.4 eV on Ni and 2.3 eV on Co)", "program": "dft", "known_error": "On oxides and halides with a U in our tests, it told rightly whether a magnet has a net moment or is an antiferromagnet in 158 of 184, missed measured ordered moments by 0.3 μB on average, and gave an order to 10 of 11 that really have none. Its competing phases and elements may have used any of our builds. Put on one zero, their energies agreed within 0.13 meV per atom in nine of ten, but about one magnetic run in fifty ended in another state."}, "notes": ["The moments are spins alone, and a site's is that within a sphere whose radius is about 0.4 of its atom's shortest bond.", "A label such as Co2 counts that element's sites, in the structure's order.", "In our tests on oxides, the gap in r²SCAN with a U missed measured ones by 0.5 eV on average, and was about as often too wide as too narrow.", "With a U, an order of the d orbitals can distort a crystal far more than it really does."], "caution": "Some of these results are doubtful; see the notes after them.", "structure": {"cell": {"a": 5.565, "b": 9.576, "c": 8.446}, "sites": [["Ni", "4a", 0, 0.1643, 0], ["Co", "4a", 0, 0.3298, 0.2723], ["Co", "8b", 0.2494, 0.0827, 0.2764], ["O", "4a", 0, 0.0192, 0.1452], ["O", "4a", 0, 0.1678, 0.387], ["O", "4a", 0, 0.3318, 0.8779], ["O", "4a", 0, 0.4975, 0.1635], ["O", "8b", 0.2211, 0.2386, 0.1416], ["O", "8b", 0.2475, 0.4195, 0.3826]], "relaxed_in": "r²SCAN+U (U = 2.4 eV on Ni and 2.3 eV on Co)", "starting_structure": "a calculated one from the Materials Project"}, "values": {"magnetic_order": "antiferromagnetic", "kind_of_order_is_decided_in_this_method": true, "net_moment_μB_per_formula_unit": 0.0, "site_moments_μB": {"Ni": [0.29, -0.29], "Co2": [0.78, -0.78], "Co1": [0.98, -0.98], "O4": [0.07, -0.07], "O2": [0.07, -0.07], "O6": [0.14, -0.14], "O3": [0.16, -0.16], "O5": [0.04, -0.04], "O1": [0.1, -0.1]}, "list_of_orders": [{"order": "the ground state's order (spins opposed in none of the Co–Co pairs at 2.76 Å, 2/3 at 2.79 Å, 2/3 at 4.52 Å and 2/3 at 4.80 Å)", "energy_meV_per_magnetic_atom": -3.8}, {"order": "spins opposed in 2/3 of the Co–Co pairs at 2.76 Å, 2/3 at 2.79 Å, 2/3 at 4.52 Å and 1/3 at 4.80 Å", "energy_meV_per_magnetic_atom": -1.3}, {"order": "spins opposed in none of the Co–Co pairs at 2.76 Å, none at 2.79 Å, all at 4.52 Å and none at 4.80 Å", "energy_meV_per_magnetic_atom": -1.0}, {"order": "spins opposed in 2/3 of the Co–Co pairs at 2.76 Å, 2/3 at 2.79 Å, 2/3 at 4.52 Å and 2/3 at 4.80 Å", "energy_meV_per_magnetic_atom": -0.9}, {"order": "parallel spins", "energy_meV_per_magnetic_atom": 0}]}, "ground_state": {"method": "r²SCAN+U", "program": "dft", "energy_above_hull_meV_per_atom": 199}, "notes_on_the_results": {"notes": ["By their coarse meshes of k-points, the list's energies can be several meV off.", "The crystal's structure is within 0.1 Å of space group P6_3mc.", "The crystal's relaxation began in space group P6_3mc with 24 atoms in the primitive cell, and didn't keep that symmetry.", "Another structure of this formula, one from the Materials Project in space group R-3m, lies 23 meV per atom below the crystal.", "Spins are parallel out to 2.74 Å, and opposed in all of the Co1–Co2 pairs at 2.79 Å.", "This is the lowest state found from 19 collinear starts. The list's distances and energies, per Co, are from rougher runs with fewer k-points, on the structure relaxed from parallel spins. With the two compared states relaxed and with the full k-points, this state lies 8.5 meV per Co below parallel spins. The list leaves out further states, from −0.8 up.", "The electrons with a U may settle in several states, and this is the lowest that a search found in this cell. The orbitals with a U have less symmetry than the starting structure, and the atoms were free to follow."]}}